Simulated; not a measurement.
{"formula": "K2LaAcTe4", "space_group": "P2/m", "property": "relaxed structure and formation energy", "method": {"name": "r²SCAN+rVV10", "program": "dft", "known_error": "On compounds with a large volume per atom in our tests, it missed measured formation enthalpies by 0.06 eV per atom and volumes by 1.7% on average."}, "notes": ["A learned potential took the relaxation's first steps, and DFT finished it. No distortion of lower symmetry was looked for, except any that an order of spins or orbitals brings, so the crystal may be unstable against one.", "The values with spin–orbit coupling rest on a further run, with no atom moved. All the others leave it out.", "The hull is built from a list of measured and predicted phases of these elements, in the same method. Most of those were relaxed by a learned potential and then loosely by DFT, which in a few left the potential's cell as it was.", "A label such as K1 counts that element's sites, in the structure's order.", "The formation energy is relative to bcc K, double hcp La, fcc Ac and trigonal Te.", "Our list of phases has no other structure of this formula, so none was compared.", "Actinium has no stable isotope, so this crystal is radioactive.", "The gap in r²SCAN+rVV10 is typically 20 to 30% too narrow, by our tests.", "With spin–orbit coupling a gap in r²SCAN+rVV10 is usually too narrow, so it needn't be nearer the real one than the gap without."], "values": {"formation_energy_eV_per_atom": -1.75, "energy_above_hull_meV_per_atom": 3, "cohesive_energy_eV_per_atom": 4.24, "band_gap_eV": 2.01, "gap_is_direct": false, "least_direct_gap_eV": 2.03, "density_g_per_cm3": 5.01, "volume_Å3_per_atom": 39.57, "magnetic_order": "none", "formation_energy_with_spin_orbit_eV_per_atom": -1.744, "band_gap_with_spin_orbit_eV": 1.74, "least_direct_gap_with_spin_orbit_eV": 1.76, "dimensions_of_bonding": 3, "is_polar": false, "nearest_neighbours_Å": {"La–Te": 3.25, "Ac–Te": 3.32, "K–Te": 3.51}, "neighbours": {"K1": "6 Te at 3.51 Å [KTe₆ octahedron, angles 83 to 97°]", "K2": "6 Te at 3.57 Å [KTe₆ octahedron, angles 84 to 96°]", "La": "6 Te (2 at 3.25 and 4 at 3.26 Å) [LaTe₆ octahedron, angles 86 to 94°]", "Ac": "6 Te at 3.32 Å [AcTe₆ octahedron, angles 86 to 94°]", "Te1": "2 La at 3.26 Å, 1 Ac at 3.32 Å and 3 K (1 at 3.51 and 2 at 3.57 Å)", "Te2": "1 La at 3.25 Å, 2 Ac at 3.32 Å and 3 K (2 at 3.51 and 1 at 3.57 Å)"}, "lowest_mixture_of_other_formulas": [{"formula": "KAcTe2", "space_group": "R-3m", "share_of_atoms": 0.5, "formation_energy_eV_per_atom": -1.76, "structure_is_by_analogy": true}, {"formula": "KLaTe2", "space_group": "R-3m", "share_of_atoms": 0.5, "formation_energy_eV_per_atom": -1.745, "structure_is_from": "the Materials Project"}], "energy_above_that_mixture_meV_per_atom": 3}, "structure": {"cell": {"a": 8.235, "b": 4.753, "c": 8.541, "beta": 108.74}, "sites": [["K", "1a", 0, 0, 0], ["K", "1e", 0.5, 0.5, 0], ["La", "1f", 0, 0.5, 0.5], ["Ac", "1g", 0.5, 0, 0.5], ["Te", "2m", 0.2343, 0, 0.7221], ["Te", "2n", 0.2513, 0.5, 0.2738]], "relaxed_in": "r²SCAN+rVV10", "before_relaxation": {"source": "a calculated one from the Alexandria database", "space_group": "P2/m", "cell": {"a": 8.285, "b": 4.781, "c": 8.696, "beta": 108.48}, "sites": [["K", "1a", 0, 0, 0], ["K", "1e", 0.5, 0.5, 0], ["La", "1f", 0, 0.5, 0.5], ["Ac", "1g", 0.5, 0, 0.5], ["Te", "2m", 0.2325, 0, 0.7173], ["Te", "2n", 0.2529, 0.5, 0.2784]]}}, "notes_on_the_results": {"notes": ["Through its 6 Te, La shares edges with 2 La and 4 Ac. Through its 6 Te, Ac shares edges with 4 La and 2 Ac. That count leaves out K.", "No moments survive from a start with parallel spins.", "The band gap is indirect, from Γ to the zone-boundary point k = (0.5, 0.5, −0.5). The least direct gap lies at Γ. Here k is in the reciprocal axes of the conventional cell."]}, "run_times": {"relaxation_and_ground_state": ["The learned potential PET-MAD, first guess at the structure, which DFT may not use (8 atoms): 12 s on 4 vCPUs (AMD EPYC).", "r²SCAN+rVV10 single point, 2 runs (8 atoms): 29 s (16 k-points) and 86 s (32 k-points, spin-polarised) on 4 vCPUs (Intel Xeon).", "r²SCAN+rVV10 relaxation (8 atoms, 32 k-points, 9 steps): 4.0 min on 4 vCPUs (Intel Xeon).", "r²SCAN+rVV10 relaxation (8 atoms, 120 k-points, 2 steps): 26 s on 16 vCPUs (Intel Xeon).", "r²SCAN+rVV10 single point with band energies (8 atoms, 32 k-points, bands at 88 k-points): 8 s on 16 vCPUs (AMD EPYC).", "r²SCAN+rVV10 single point with band energies (8 atoms, 32 k-points, bands at 19 k-points): 36 s on 4 vCPUs (Intel Xeon).", "r²SCAN+rVV10+SOC single point with band energies, 2 runs (8 atoms, 16 k-points): 56 s (bands at 13 k-points) and 2.5 min (with a search for the band edges over many further k-points) on 16 vCPUs.", "Together these used 91 vCPU-minutes."]}}